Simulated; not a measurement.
{"formula": "HoCoSn", "space_group": "Pnma", "property": "magnetic moments under pressure", "method": {"name": "r²SCAN, from cells of slightly less and more volume with the shape and atoms relaxed, at 0 K", "program": "our DFT code", "known_error": "In our tests of r²SCAN on three strongly magnetic metals, the net moment's fall with pressure was within 12% of the measured one in two of them, but three times too small in YFe₂, and in 29 crystals whose d ln m/d ln V was 1 or more, another meta-GGA found no magnetic order in half, and typically differed by a factor of two in the rest; none of those tests used our PAW files with 4f in the core."}, "notes": ["The values leave out spin–orbit coupling.", "The remaining notes are on the crystal's structure and ground state.", "Ho is calculated as trivalent, with its 4f electrons held in the core, so their moment and levels are left out. Its PAW file is pslibrary's, regenerated with an added f projector that was set by agreement with VASP.", "r²SCAN puts the magnetic metals Cr, Fe and Co too low in energy beside many of their compounds, so one that has been made can seem unstable, most of all where that element is among its competing phases.", "A non-collinear magnetic order, of which none was calculated, may be lower.", "The ground state's values with spin–orbit coupling are our DFT code's without it, plus the changes that VASP finds in r²SCAN, since our DFT code can't add it with our PAW files that hold 4f electrons in the core.", "r²SCAN can give a metal moments that are too large, or that the real one lacks, and can choose the wrong order."], "caution": "The crystal's structure or ground state is in some doubt; see the notes after the results.", "structure": {"cell": {"a": 7.291, "b": 4.57, "c": 7.428}, "sites": [["Ho", "4c", 0.0234, 0.25, 0.2128], ["Co", "4c", 0.3424, 0.25, 0.9338], ["Sn", "4c", 0.2096, 0.25, 0.6024]], "relaxed_in": "r²SCAN", "starting_structure": "a calculated one from the Materials Project"}, "values": {"log_moment_slope_with_log_volume": 1.21, "hydrostatic_bulk_modulus_GPa": 78.0}, "ground_state": {"method": "r²SCAN", "program": "our DFT code", "energy_above_hull_meV_per_atom": 39, "magnetic_order_without_4f_moments": "antiferromagnetic"}, "notes_on_the_results": {"notes": ["With 2% less and more volume (steps of 0.02 in ln V), and the shape and atoms relaxed, in the same magnetic order, the pressure changes by +1.61 and −1.51 GPa, which is a bulk modulus of 78.0 GPa. Each 1% of volume changes a by 0.37%, b by 0.23% and c by 0.40%.", "The integral of the spin density's size, which is 0.65 μB per atom, changes by −2.60% when squeezed and by +2.24% when stretched, so d ln m/d ln V is 1.21.", "The remaining notes are on the crystal's structure and ground state.", "Learned potentials relaxed some other structures of this formula and put them higher, and DFT didn't calculate them, so one may still be lower."]}, "run_times": {"this_property": ["Our DFT code, r²SCAN relaxation in a fixed cell, 6 runs (12 atoms, 350 k-points, spin-polarised): from 60 s (1 step) to 97 s (4 steps) on 16 vCPUs (AMD EPYC), summing to 7.4 min."]}}